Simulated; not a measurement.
{"formula": "MnAuSn", "space_group": "F-43m", "property": "pair of antisites", "of": {"defect": "Mn and Sn on each other's sites", "charge": 0}, "method": {"name": "r²SCAN supercell, relaxed in a fixed cell", "program": "dft", "known_error": "It wasn't checked against measurement; in our tests larger cells changed it by up to 0.52 eV, and may change it by more where the two atoms aren't neighbours or leave their sites."}, "notes": ["Two nearby atoms of unlike elements, from among Au, Mn and Sn, were exchanged in a ferromagnetic supercell of 48 atoms that repeats every 11.0 Å, and all atoms were relaxed in the fixed cell.", "The values leave out spin–orbit coupling.", "The remaining notes are on the crystal's structure and ground state.", "r²SCAN can give a metal moments that are too large, or that the real one lacks, and can choose the wrong order.", "r²SCAN's large moments on Mn made several metals' volumes over 5% too large in our tests."], "values": {"energy_to_exchange_two_nearby_atoms_eV": 1.61}, "structure": {"cell": {"a": 6.344}, "sites": [["Mn", "4a", 0, 0, 0], ["Au", "4c", 0.25, 0.25, 0.25], ["Sn", "4b", 0.5, 0.5, 0.5]], "relaxed_in": "r²SCAN", "starting_structure": "a calculated one from the Materials Project"}, "ground_state": {"method": "r²SCAN", "program": "dft", "energy_above_hull_meV_per_atom": 0, "magnetic_order": "ferromagnetic"}, "notes_on_the_results": {"notes": ["The cheapest pair is Mn–Sn (3.17 Å), whose exchange takes 1.61 eV.", "The mean distance to the atoms that were nearest to each site goes from 2.75 to 2.76 Å with Sn on Mn's site (4 Au) and from 2.75 to 2.74 Å with Mn on Sn's site (4 Au).", "The exchanged atoms' moments: Mn −4.4 μB, against +4.2 on its own site. Each is counted in a sphere whose size follows the atom's shortest bond, so part of a change can come from that. It changes the crystal's net moment by −8.38 μB.", "The final run's finer k-points raised the swap's energy by 0.17 eV, which is included. A learned potential (PET-OMat) gave DFT its first guesses, and found no other low minimum by pushing the atoms around this pair, leaving aside any in which it goes back. Also relaxed: Au–Mn (2.75 Å), 0.28 eV higher; Au–Sn (2.75 Å), 0.37 eV higher. That comparison is only on the relaxation's coarser k-points."]}, "run_times": {"this_property": ["The learned potential PET-OMat, relaxations of a supercell with an antisite pair (48 atoms, 3 defect positions): 26 s on 16 vCPUs (AMD EPYC).", "r²SCAN relaxation in a fixed cell, 6 runs (48 atoms, 3×3×3 k-mesh, spin-polarised): from 94 s to 2.9 min (both of those: 4 steps) on 16 vCPUs (Intel Xeon), summing to 13 min.", "r²SCAN single point, 3 runs (48 atoms, spin-polarised): from 2.1 min (3×3×3 k-mesh) to 3.7 min (6×6×6 k-mesh) on 16 vCPUs, summing to 8.1 min.", "r²SCAN single point, 2 runs (3 atoms, spin-polarised): 8 s (432 k-points) and 21 s (3,456 k-points) on 4 vCPUs (Intel Xeon).", "Together these used 5.9 vCPU-hours.", "Its runs, timed or not, include those on the perfect crystal."]}}